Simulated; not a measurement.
{"series": "Core levels of the products of the adsorption of the compounds MH3 on bare Rh(111)", "what_changes": "the central atom M", "about": "These values are gathered from the members' own records, and the series may have further members that aren't given here. A pair of members is compared in the methods that have both. The methods disagree on it if two put it in opposite orders, each by more than any stated margin, and it's otherwise too close to tell if one is within that margin. Signs are counted likewise. A percentage is null where the mean size is within the margin. Agreement between methods doesn't show that they're right.", "quantities": [{"quantity": "shift of the named atom's line from the free molecule's, in eV", "methods_and_checks": ["Plane-wave PAW DFT in VASP 6.6.1, as the difference of total energies with and without a core hole, corrected on a surface for the hole's periodic images. Each functional takes the same structure, which r²SCAN+rVV10 in our DFT code relaxed, mostly from a learned potential's proposal. Each element's binding energies are tied to one measured line, so the functionals' agreement on their size shows little, and it's their changes between members that test them. The runs have a frozen core, and on our test molecules r²SCAN's 2p shifts of Al, Si, P and S were on average 6 to 7% larger than all-electron PySCF's, by up to 0.6 eV, and some metals' were off by as large a share or more. A small shift whose initial- and final-state parts nearly cancel can be off by a larger one. A member with unlike atoms of an element gives the sort that its note names. Unless the quantity names an element, that atom can be of another element from one member to the next, as the one that binds comes first. Outside metals each face has its own zero, its vacuum level, so a change of binding energy between faces includes that of their potentials, and spectra wouldn't show it as it stands. Members can differ in their site and coverage, and their own records have the known errors."], "members": [{"member": "PH3", "note": "2p3/2 of P in HP, bonded to H, and to 3 Rh of the surface; counted from free PH3's P bonded to 3 H; its sort is unchecked against measurements", "r²SCAN": -2.62, "RPBE": -2.73, "PBEsol": -2.34}, {"member": "AsH3", "note": "3d5/2 of As, bonded to 3 Rh of the surface; counted from free AsH3's As bonded to 3 H; its sort is unchecked against measurements", "r²SCAN": -3.35, "RPBE": -3.35, "PBEsol": -2.97}], "agreement": {"margin": 0.1, "all methods": {"on_each_member's_sign": {"agree": 2, "disagree": 0}, "on_each_pair's_order": {"agree": 1, "disagree": 0}}, "RPBE against r²SCAN": {"on_each_member's_sign": {"agree": 2, "disagree": 0}, "on_each_pair's_order": {"agree": 1, "disagree": 0}, "mean_difference": -0.055, "mean_absolute_difference_as_percent_of_the_mean_size": 1.8, "mean_absolute_difference_in_changes_between_members_as_percent_of_their_mean_size": 15.1}, "PBEsol against r²SCAN": {"on_each_member's_sign": {"agree": 2, "disagree": 0}, "on_each_pair's_order": {"agree": 1, "disagree": 0}, "mean_difference": 0.33, "mean_absolute_difference_as_percent_of_the_mean_size": 11.1, "mean_absolute_difference_in_changes_between_members_as_percent_of_their_mean_size": 13.7}}}, {"quantity": "shift from the substrate's own line, of a surface atom that the species has changed, in eV", "methods_and_checks": ["Plane-wave PAW DFT in VASP 6.6.1, as the difference of total energies with and without a core hole, corrected on a surface for the hole's periodic images. Each functional takes the same structure, which r²SCAN+rVV10 in our DFT code relaxed, mostly from a learned potential's proposal. Each element's binding energies are tied to one measured line, so the functionals' agreement on their size shows little, and it's their changes between members that test them. The runs have a frozen core, and on our test molecules r²SCAN's 2p shifts of Al, Si, P and S were on average 6 to 7% larger than all-electron PySCF's, by up to 0.6 eV, and some metals' were off by as large a share or more. A small shift whose initial- and final-state parts nearly cancel can be off by a larger one. A member with unlike atoms of an element gives the sort that its note names. Unless the quantity names an element, that atom can be of another element from one member to the next, as the one that binds comes first. Outside metals each face has its own zero, its vacuum level, so a change of binding energy between faces includes that of their potentials, and spectra wouldn't show it as it stands. Members can differ in their site and coverage, and their own records have the known errors."], "members": [{"member": "PH3", "note": "3d5/2 of surface Rh bonded to H and 9 Rh, and to P of the species; its sort is unchecked against measurements", "r²SCAN": -0.04, "RPBE": -0.07, "PBEsol": -0.11}, {"member": "AsH3", "note": "3d5/2 of surface Rh bonded to H and 9 Rh, and to As of the species; its sort is unchecked against measurements", "r²SCAN": -0.15, "RPBE": -0.17, "PBEsol": -0.2}], "agreement": {"margin": 0.1, "all methods": {"on_each_member's_sign": {"agree": 1, "disagree": 0, "too_close_to_tell": 1}, "on_each_pair's_order": {"agree": 0, "disagree": 0, "too_close_to_tell": 1}}, "RPBE against r²SCAN": {"on_each_member's_sign": {"agree": 1, "disagree": 0, "too_close_to_tell": 1}, "on_each_pair's_order": {"agree": 0, "disagree": 0, "too_close_to_tell": 1}, "mean_difference": -0.025, "mean_absolute_difference_as_percent_of_the_mean_size": null, "mean_absolute_difference_in_changes_between_members_as_percent_of_their_mean_size": 9.1}, "PBEsol against r²SCAN": {"on_each_member's_sign": {"agree": 1, "disagree": 0, "too_close_to_tell": 1}, "on_each_pair's_order": {"agree": 0, "disagree": 0, "too_close_to_tell": 1}, "mean_difference": -0.06, "mean_absolute_difference_as_percent_of_the_mean_size": null, "mean_absolute_difference_in_changes_between_members_as_percent_of_their_mean_size": 18.2}}}]}